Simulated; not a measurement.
{"formula": "C13H12AgN3S2", "space_group": "P-1", "property": "refractive index and optical absorption", "method": {"name": "r²SCAN+rVV10 by independent particles, moved to HSE06's gap, without excitons, local fields, phonons or spin–orbit coupling", "program": "dft", "known_error": "In our tests on 54 crystals with direct gaps over 1.2 eV, it missed the refractive index measured below the gap by 3% on average, while Abbe numbers were about a quarter too high, and absorption near the edge was often only half the measured."}, "notes": ["Local fields would lower the index and the absorption most for light polarised perpendicular to its chains.", "The onsets share the error of HSE06's gap. In our tests on 80 compounds of Cu or Ag, HSE06 missed the measured gap by 0.35 eV on average, and was usually too narrow.", "Coordinates of k are in the reciprocal axes of the conventional cell.", "The remaining notes are on the crystal's structure and ground state.", "r²SCAN+rVV10 puts Cu's and Ag's filled d levels too high, so such a compound's gap is typically 0.6 to 1.1 eV too narrow, and can close."], "caution": "The crystal's structure or ground state is in some doubt; see the notes after the results.", "values": {"refractive_index_at_long_wavelengths": 1.86, "electronic_permittivity": 3.47, "refractive_index_at_589_nm": 1.92, "refractive_index_at_589_nm_by_polarisation": {"at 36° from b": 1.83, "at 46° from c": 1.94, "at 30° from a": 1.98}, "birefringence_at_long_wavelengths": 0.138, "birefringence_at_589_nm": 0.152, "abbe_number": 22, "onset_of_direct_absorption_at_1_per_μm_eV": 3.64, "onset_above_band_gap_eV": 0.17, "onset_of_direct_absorption_at_10_per_μm_eV": 4.77, "direct_absorption_at_589_nm_per_μm": 0, "efficiency_of_an_ideal_solar_cell_0.5_μm_thick_by_direct_absorption_percent": 0.7}, "structure": {"cell": {"a": 7.679, "b": 8.263, "c": 11.807, "alpha": 81.99, "beta": 75.19, "gamma": 65.49}, "sites": [["Ag", "2i", 0.2287, 0.3313, 0.2231], ["C", "2i", 0.0592, 0.2886, 0.8894], ["C", "2i", 0.081, 0.7429, 0.5637], ["C", "2i", 0.0567, 0.7849, 0.8792], ["C", "2i", 0.1018, 0.7581, 0.0755], ["C", "2i", 0.1536, 0.2969, 0.9725], ["C", "2i", 0.1572, 0.4427, 0.5756], ["C", "2i", 0.1593, 0.7967, 0.9566], ["C", "2i", 0.2114, 0.7612, 0.1627], ["C", "2i", 0.2232, 0.7277, 0.4613], ["C", "2i", 0.302, 0.4152, 0.4739], ["C", "2i", 0.3353, 0.5611, 0.4138], ["C", "2i", 0.3691, 0.993, 0.6883], ["C", "2i", 0.4863, 0.5401, 0.3022], ["N", "2i", 0.0466, 0.6038, 0.6206], ["N", "2i", 0.0962, 0.263, 0.0869], ["N", "2i", 0.2423, 0.9984, 0.6475], ["H", "2i", -0.008, 0.8716, 0.6018], ["H", "2i", 0.1141, 0.7969, 0.249], ["H", "2i", 0.1126, 0.3169, 0.798], ["H", "2i", 0.127, 0.3306, 0.6211], ["H", "2i", 0.0972, 0.8173, 0.7866], ["H", "2i", 0.2495, 0.844, 0.4211], ["H", "2i", 0.2856, 0.8522, 0.1339], ["H", "2i", 0.279, 0.3339, 0.9472], ["H", "2i", 0.2809, 0.8381, 0.9242], ["H", "2i", 0.3876, 0.2813, 0.4429], ["H", "2i", 0.3897, 0.5883, 0.698], ["H", "2i", 0.5384, 0.6474, 0.2871], ["S", "2i", 0.4001, 0.5358, 0.1719], ["S", "2i", 0.4586, 1.0075, 0.2523]], "relaxed_in": "r²SCAN+rVV10", "starting_structure": "a measured one from the Crystallography Open Database"}, "ground_state": {"method": "r²SCAN+rVV10", "program": "dft", "energy_above_hull_meV_per_atom": 231, "magnetic_order": "none"}, "notes_on_the_results": {"notes": ["Every transition is moved up by 0.94 eV, which makes the least direct gap 3.60 eV, as in HSE06. The band gap in HSE06 is 3.48 eV, and without phonons nothing is absorbed between the two.", "The transition across r²SCAN+rVV10's least direct gap, at a point near k = (0.07, 0.07, −0.28), is weak: its Kane energy 2|p|²/m is 0.04 eV, as a mean over polarisations. The first transition at that point whose mean Kane energy is 1 eV or more lies 1.93 eV higher.", "Some polarisation reaches 1 per μm at 3.60 eV, and at 3.75 eV all of them do, a spread of 0.15 eV. The first polarisation lies at 40° from b and the last at 40° from b, 68° apart.", "Up to 11 eV, the mean ε₂, smoothed, has peaks of 0.90 at 4.8 eV, 5.5 at 6.0 eV and 2.4 at 10.1 eV.", "The remaining notes are on the crystal's structure and ground state.", "The crystal's relaxation moved far from the starting structure.", "Its volume ends 9% smaller than in the measured structure from which it began. The calculation leaves out thermal and zero-point expansion."]}, "run_times": {"this_property": ["HSE06 single point with band energies (62 atoms, 18 k-points, bands at 7 k-points): 69 s on 32 vCPUs (AMD EPYC).", "r²SCAN+rVV10 single point with independent-particle optics, 2 runs (62 atoms, 32 k-points): 67 s (1 k-point for the optics, 89 empty bands) and 13 min (155 empty bands) on 16 vCPUs (AMD EPYC).", "Together these used 4.4 vCPU-hours."]}}